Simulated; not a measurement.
{"formula": "CdC7H2O6·3H2O", "space_group": "P1", "property": "second-order optical susceptibility", "method": {"name": "r²SCAN perturbation theory to third order, for the electrons at low frequency with the ions held", "program": "The DFT code, with our own scripts for the figures over directions", "known_error": "In our tests on 17 crystals with gaps over 1.5 eV in r²SCAN, a main entry was typically 15% from the one measured with infrared light and at worst 3 times it, in NaNO₂, and small entries were far rougher."}, "notes": ["The response has local fields but no excitons, and keeps r²SCAN's own gap, which is about 3.3 eV on its k-mesh, though a mesh can miss the band edges.", "d is half of χ⁽²⁾, in Voigt's notation with x along a and y in the plane of a and b. Symmetry, and Kleinman's at low frequency, gives the entries that aren't listed, and all change sign in the inverted crystal.", "A powder's d is Kurtz and Perry's root mean square over orientations, which ignores phase matching. The largest d is a size, without its sign.", "Miller's ratio is the powder's d over the cube of the mean linear susceptibility.", "The groups that contain hydrogen are held in one orientation here. In a real crystal such groups often turn or are disordered, which can average their share of the effect away.", "The remaining notes are on the crystal's structure and ground state.", "The gap in r²SCAN is typically 20 to 30% too narrow, by our tests."], "values": {"powder_d_pm_per_V": 1.57, "largest_d_with_pump_and_harmonic_polarised_alike_pm_per_V": 3.5, "light_polarised_for_that_d": "at θ = 15° from z and φ = −25° from x", "d_pm_per_V": {"d33": 3.14, "d22": -1.13, "d13": 0.79, "d23": -0.43, "d11": 0.36, "d32": -0.28, "d31": 0.12, "d16": -0.07, "d14": -0.05, "d12": -0.05}, "refractive_indices_for_light_polarised": {"at θ = 70° from z and φ = −126° from x": 1.479, "at θ = 82° from z and φ = 141° from x": 1.734, "at θ = 22° from z and φ = 30° from x": 1.797}, "miller_ratio_pm_per_V": 0.265}, "structure": {"cell": {"a": 5.35, "b": 6.273, "c": 8.14, "alpha": 97.94, "beta": 105.17, "gamma": 110.21}, "sites": [["Cd", "1a", -0.007, -0.0023, -0.0055], ["H", "1a", 0.0272, 0.4537, 0.5023], ["H", "1a", 0.0797, 0.4461, 0.9478], ["H", "1a", 0.3439, 0.1763, 0.7416], ["H", "1a", 0.3877, 0.1772, 0.559], ["H", "1a", 0.3712, 0.755, 0.8259], ["H", "1a", 0.4959, 0.5662, 0.7884], ["H", "1a", 0.6671, 0.9651, 0.5878], ["H", "1a", 0.7989, 0.292, 0.7973], ["C", "1a", 0.2953, 0.8219, 0.2544], ["C", "1a", 0.5007, 0.724, 0.3416], ["C", "1a", 0.6772, 0.8168, 0.5097], ["C", "1a", 0.6815, 0.2567, 0.1595], ["C", "1a", 0.6944, 0.4524, 0.2962], ["C", "1a", 0.8804, 0.5347, 0.4622], ["C", "1a", 0.8811, 0.7252, 0.5816], ["O", "1a", 0.0524, 0.8097, 0.7366], ["O", "1a", 0.1384, 0.7182, 0.097], ["O", "1a", 0.3001, 1.0039, 0.3409], ["O", "1a", 0.4566, 0.2694, 0.681], ["O", "1a", 0.4712, 0.1684, 0.0223], ["O", "1a", 0.504, 0.5416, 0.2355], ["O", "1a", 0.5422, 0.7238, 0.8559], ["O", "1a", 0.8911, 0.2033, 0.1984], ["O", "1a", 0.9878, 0.2983, 0.8562]], "relaxed_in": "r²SCAN", "starting_structure": "a measured one from the Crystallography Open Database"}, "ground_state": {"method": "r²SCAN", "program": "dft", "energy_above_hull_meV_per_atom": 148, "magnetic_order": "none"}, "run_times": {"this_property": ["r²SCAN DFPT Raman tensors and χ⁽²⁾ with their ground state (25 atoms, 18 k-points, 48-point k-mesh for the density and further k-points of its own for the field's response): 83 s on 16 vCPUs (AMD EPYC)."]}}